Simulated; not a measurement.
{"formula": "CsCeIn2Br6", "space_group": "R3", "property": "Bader charges", "method": {"name": "r²SCAN+U (U = 1 eV on Ce), with Bader's analysis of the density", "program": "our DFT code", "known_error": "In our tests on over 100 crystals, our DFT code's and VASP's mean charges of an element differed by 0.01 e in the median, and by about 0.3 e at most, in perchlorates, where our DFT code's match a calculation with all the electrons."}, "notes": ["A Bader charge is not an oxidation state: in a salt it's usually smaller, and in an alloy it also counts how the atoms share the space.", "Our own script averages the atoms' charges, and gives any maximum of the density on a bond between two like atoms of a non-metal or metalloid to those atoms.", "The remaining notes are on the crystal's structure and ground state.", "In our tests on UO₂, CeO₂ and CeF₃, the gap in r²SCAN+U was about 1 to 3 eV too narrow (against the measured gaps in Chen and Kaltsoyannis, J. Phys. Chem. C 126, 11426, 2022; Lukens et al., Chemical Science, 2023; and Itoh et al., Journal of Luminescence, 2009).", "r²SCAN+U can choose the wrong magnetic order, or give one to a crystal that really has none."], "caution": "The crystal's structure or ground state is in some doubt; see the notes after the results.", "structure": {"cell": {"a": 8.35, "c": 21.198}, "sites": [["Cs", "3a", 0, 0, 0], ["Ce", "3a", 0, 0, 0.4792], ["In", "3a", 0, 0, 0.2779], ["In", "3a", 0, 0, 0.7931], ["Br", "9b", 0.0319, 0.3124, 0.5504], ["Br", "9b", 0.0463, 0.7576, 0.3878]], "relaxed_in": "r²SCAN+U (U = 1 eV on Ce)", "starting_structure": "a calculated one from the Alexandria database"}, "values": {"mean_charges_e": {"Cs": 0.87, "Ce": 1.99, "In": 0.75, "Br": -0.73}, "mean_basin_volumes_Å3": {"Cs": 40.3, "Ce": 21.6, "In": 33.5, "Br": 43.9}}, "ground_state": {"method": "r²SCAN+U", "program": "our DFT code", "energy_above_hull_meV_per_atom": 49, "magnetic_order": "ferromagnetic", "kind_of_order_is_decided_in_this_method": false}, "notes_on_the_results": {"notes": ["The basins leave out 8% of the cell, where the density is under 0.001 electrons per bohr³.", "The remaining notes are on the crystal's structure and ground state.", "The magnetic order is undecided, since the lowest states are too close to rank with confidence. The spins lie 8.3 Å or more apart and hardly couple, so they would be paramagnetic at all but the lowest temperatures."]}, "run_times": {"this_property": ["Our DFT code, r²SCAN+U single point with Bader charges (10 atoms, 128 k-points, spin-polarised): 51 s on 16 vCPUs (Intel Xeon)."]}}